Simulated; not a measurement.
{"title": "First ligand exchange, on AlN(10-10), with one NH₂ on each top Al and one H on each top N: AlH₃(NMe₃) binds at N–H and loses H as H₂", "sort": "first ligand exchange", "process": "Steps of this sort occur in a precursor's half-cycle of atomic layer deposition. These molecules and this surface are one of many combinations that were calculated for comparison, and need not be a working process.", "equation": "N–H* + AlH₃(NMe₃) → N–AlH₂(NMe₃)* + H₂", "notation": "A star marks what is bound to the surface. NMe₃ is trimethylamine.", "surface": "AlN(10-10), with one NH₂ on each top Al and one H on each top N", "molecules": ["AlH₃(NMe₃), trihydrido(trimethylamine)aluminium", "H₂, hydrogen"], "series": [{"series": "on several surfaces: AlH₃(NMe₃) binds at X–H and loses H as H₂", "what_changes": "the surface", "here": "AlN(10-10), with one NH₂ on each top Al and one H on each top N"}, {"series": "on AlN(10-10), with one NH₂ on each top Al and one H on each top N: a precursor of Al binds at N–H and loses H as H₂", "what_changes": "the rest of the precursor", "here": "AlH₃(NMe₃)"}], "method": {"slab": "The slab was cut from the bulk crystal, with 4 bilayers and the same ending on its back. That and the lowest 2 bilayers are held. The best arrangements from annealing with the learned potential PET-MAD-S were at most 0.01 eV lower in DFT. The cell has r²SCAN+rVV10's own lattice constants. For this record DFT relaxed all but the 72 held atoms of the slab's 144 (Al₄₈N₆₀H₃₆), in a periodic cell of 10.56 by 9.95 Å at 118° (0.93 nm²) that is 32.5 Å high. Any DFT that went into making the slab beforehand, as for its lattice constants, was done in our DFT code, another plane-wave PAW code.", "dft": "Plane-wave PAW DFT in VASP 6.6.1, with a cutoff of 500 eV, the Γ point alone, Gaussian smearing of 0.01 eV and a dipole correction. Each gas is one molecule in a box, at the same cutoff. The PAW datasets are VASP's Al, C_GW_new, H_GW and N_GW_new, whose projectors are applied in real space on slabs. Structures were converged on r²SCAN+rVV10's own forces, to 0.03 eV/Å unless a doubt says otherwise, by our optimiser, in which a learned potential only chooses the next point. Each energy is then a single point from a fresh start, with its total moment held at a whole number. Where a closed shell on a slab had orbitals that polarise easily, or a narrow gap, a start with opposed moments was tried too, and a triplet if that won, if the gap was narrow or, in r²SCAN+rVV10, if one atom had filled and empty levels close together. A molecule with a small gap was tried at other total moments. Other methods began from r²SCAN+rVV10's moments, and on a slab kept an open shell's total. The lowest state is given, and that search can miss a lower one. The values in HSE06-D3(BJ), rev-vdW-DF2 and RPBE are such single points on r²SCAN+rVV10's structures, and not those methods' own minima or saddles. RPBE has no dispersion term, so can put a state that dispersion binds, as it does a large adsorbed molecule, far too high. Short launches in RPBE start each run, seed its spins, and print the charges of r²SCAN+rVV10's orbitals, which they then hold still. Their energies and forces, of which VASP can warn, aren't used.", "search": "Paths were searched with the potential PET-MAD (PET-MAD-S 1.6, learned from r²SCAN without spin), with D3(BJ) added. From 28 choices of reacting atoms it relaxed 242 poses with the bonds half made, tried to climb from 34 of them to saddles, and drove the bonds from 20 other starts, and found 29 paths, repeats included. The choices were of these sorts: at an NH₂ bonded to one Al, with that group's own hydrogen; at an NH bonded to three Al, with that group's own hydrogen; at an NH₂ bonded to one Al, with the proton of a neighbour, an NH₂ bonded to one Al; at an NH bonded to three Al, with the proton of a neighbour, an NH₂ bonded to one Al; at an NH₂ bonded to one Al, with the proton of a neighbour, an NH bonded to three Al; at an NH bonded to three Al, with the proton of a neighbour, an NH bonded to three Al; at an NH bonded to three Al, with that group's own hydrogen, from a start that also touches an NH₂ bonded to one Al; at an NH₂ bonded to one Al, with that group's own hydrogen, from a start that also touches an NH bonded to three Al; and 2 more. A second learned potential made 179 further searches for saddles and relaxed 200 poses of the adsorbed gas. 4 of the lowest paths were then tried in DFT. The record gives one that runs downhill from the gas if there is one, and otherwise the lowest, preferring those without side reactions. Each saddle has a negative curvature in DFT, and was followed down on both sides. A lower path, or another reaction altogether, may exist. Any barrier between the gas and the path's start wasn't searched for in DFT.", "zero_point_terms": "They are harmonic, from the vibrations of 9 atoms at and around the reacting bonds, with all the others held. Each is for r²SCAN+rVV10's own states, and needn't suit a method whose value is between others. None is given for a value whose free molecule isn't wholly among those atoms. DFT's are from central differences of 0.03 Å, which soften the turning of an X–H, so that a free H₂'s or HF's reads up to about 200i cm⁻¹. "}, "known_errors": ["This sort of step missed our check against measurements. Against 4 measured apparent activation energies, of silanes with silica's OH and of water with Al–CH₃, with zero-point terms added, r²SCAN+rVV10 was off by 0.27 eV on average (31% of their mean size), and too low in 2. On the same structures the error was 0.26 eV (30%) in HSE06-D3(BJ), 0.28 eV (33%) in rev-vdW-DF2, 0.48 eV (56%) in RPBE. Of 5 differences over 0.3 eV between those cases, r²SCAN+rVV10 had the right sign in 3, and was off by 0.45 eV (55%) on average. One reference was measured in supercritical CO₂, and one is our slope through two measured rates. No barrier of a metal precursor, or on a nitride, was checked. As a rough test of energies, one molecule's ligand exchanges in r²SCAN+rVV10 released this share of a whole cycle's measured heat, which includes the film's condensation: 72% for Al₂O₃. These checks, and any counts of repeated searches, are from calculations in our DFT code, another code. On our DFT code's structures for 81 cases, VASP's barriers and energies differed from that code's by a mean 0.016 eV in r²SCAN+rVV10 (1.4% of their mean size), by 0.009 eV or less in HSE06-D3(BJ) and RPBE (under 1%), and by 0.031 eV in rev-vdW-DF2 (3%). In the 38 quickest of 64 cases that were repeated whole, r²SCAN+rVV10's values differed by a median 0.013 eV (1%). But three of those searches ended with another path or site, and had values up to fourfold, or 1.5 eV, apart.", "In 97 random steps of this kind, searched with one potential, a second search with twice the tries found a path more than 0.1 eV lower, or one with no barrier, in 16, where barriers averaged 0.9 eV. Three slower ones hadn't ended, and neither search can find a mechanism that wasn't among its routes.", "In our DFT code, a finer k-mesh moved barriers and reaction energies by under 0.01 eV on average (under 1%), and by 0.17 eV at most.", "Energies are electronic ones, extrapolated to no smearing, with no zero-point, thermal or entropy terms and no spin–orbit coupling. They hold for this slab and coverage, and the slab's size wasn't varied for this case."], "doubts": ["Some of these results are doubtful; see the notes after them."], "reacting_bonds": {"site_and_mechanism": "at an NH₂ bonded to one Al, with that group's own hydrogen", "bonds_to_form": ["H105–H147", "Al145–N103"], "bonds_to_break": ["N103–H105", "Al145–H147"]}, "outcome": "One saddle was found on the path.", "values": [{"quantity": "barrier", "definition": "The energy of the saddle less that of the adsorbed complex. The path itself starts 0.58 eV above the latter, and no barrier between those two was calculated.", "eV": {"r²SCAN+rVV10": 0.9, "HSE06-D3(BJ)": 0.92, "rev-vdW-DF2": 0.94, "RPBE": 1.26}, "agreement": "The slab's 3 methods with dispersion span 0.04 eV, or 4% of r²SCAN+rVV10's value.", "zero_point_term_to_add_eV": {"r²SCAN+rVV10": -0.11}}, {"quantity": "saddle's energy from the gas", "definition": "The energy of the saddle less that of the reactants apart. It's negative where the saddle lies below the gas's level.", "eV": {"r²SCAN+rVV10": -0.09, "HSE06-D3(BJ)": -0.18, "rev-vdW-DF2": 0.05, "RPBE": 1.17}, "agreement": "The slab's 3 methods with dispersion disagree on the sign, and span 0.23 eV. RPBE, without dispersion, has the opposite sign to r²SCAN+rVV10."}, {"quantity": "reverse barrier", "definition": "The energy of the saddle less that of the path's end.", "eV": {"r²SCAN+rVV10": 1.22, "HSE06-D3(BJ)": 1.17, "rev-vdW-DF2": 1.23, "RPBE": 1.3}, "agreement": "The slab's 3 methods with dispersion span 0.06 eV, or 5% of r²SCAN+rVV10's value.", "zero_point_term_to_add_eV": {"r²SCAN+rVV10": 0.02}}, {"quantity": "adsorption energy", "definition": "The energy of the adsorbed complex less that of the reactants apart. It's negative where the gas binds, before it reacts. Only places near the reacting sites were searched.", "eV": {"r²SCAN+rVV10": -0.99, "HSE06-D3(BJ)": -1.11, "rev-vdW-DF2": -0.89, "RPBE": -0.09}, "agreement": "The slab's 3 methods with dispersion agree on the sign, and span 0.22 eV, or 22% of r²SCAN+rVV10's value. RPBE, without dispersion, has the same sign as r²SCAN+rVV10."}, {"quantity": "reaction energy", "definition": "The energy of the products apart less that of the reactants apart. It's negative where the step releases energy. The surface after was relaxed from this path's end, and may not be in its lowest form.", "eV": {"r²SCAN+rVV10": -1.19, "HSE06-D3(BJ)": -1.22, "rev-vdW-DF2": -1.08, "RPBE": -0.22}, "agreement": "The slab's 3 methods with dispersion agree on the sign, and span 0.14 eV, or 12% of r²SCAN+rVV10's value. RPBE, without dispersion, has the same sign as r²SCAN+rVV10."}, {"quantity": "reaction energy to the lowest product found", "definition": "The same equation's energy, to the lowest product of a separate search over sites and conformers, which a learned potential proposed and DFT relaxed. No path to that product was calculated. This case's series take this value. Its route or site, before it relaxed: at an NH bonded to three Al, with the proton of a neighbour, an NH₂ bonded to one Al. In it N94 is bonded to Al75, Al77, Al88 and Al145; N103 is bonded to H118, H104, Al87 and Al145; H118 is bonded to N103; Al145 is bonded to H146, H148, N94, N103, N106 and N150.", "eV": {"r²SCAN+rVV10": -1.76, "HSE06-D3(BJ)": -1.81, "rev-vdW-DF2": -1.64, "RPBE": -0.58}, "agreement": "The slab's 3 methods with dispersion agree on the sign, and span 0.17 eV, or 10% of r²SCAN+rVV10's value. RPBE, without dispersion, has the same sign as r²SCAN+rVV10."}, {"quantity": "reaction energy before anything leaves", "definition": "The energy of the path's end less that of the reactants apart.", "eV": {"r²SCAN+rVV10": -1.31, "HSE06-D3(BJ)": -1.35, "rev-vdW-DF2": -1.18, "RPBE": -0.13}, "agreement": "The slab's 3 methods with dispersion agree on the sign, and span 0.17 eV, or 13% of r²SCAN+rVV10's value. RPBE, without dispersion, has the same sign as r²SCAN+rVV10."}, {"quantity": "desorption energy of what leaves", "definition": "The energy of the products apart less that of the path's end. It includes the surface's relaxation afterwards, and no barrier to it was searched for.", "eV": {"r²SCAN+rVV10": 0.11, "HSE06-D3(BJ)": 0.13, "rev-vdW-DF2": 0.1, "RPBE": -0.08}, "agreement": "The slab's 3 methods with dispersion agree on the sign, and span 0.03 eV, or 27% of r²SCAN+rVV10's value. RPBE, without dispersion, has the opposite sign to r²SCAN+rVV10.", "zero_point_term_to_add_eV": {"r²SCAN+rVV10": -0.09}}], "rate_constants": {"about": "log₁₀ of rates in s⁻¹ over one saddle at one site, by harmonic transition-state theory. Each takes its method's energies, and r²SCAN+rVV10's quantum vibrations of the atoms that the zero-point terms cover, with those under 50 cm⁻¹ raised to that. The spread is that of the methods with dispersion. It isn't the whole error, since tunnelling, other paths, anharmonic motion and the other atoms' entropy are left out. None is given where a barrier is too low for the theory, or from a molecule that the method binds by under 3kT. They haven't been checked against measurements, and aren't rates of growth or etching.", "tables": [{"of": "From the adsorbed complex over the saddle. The molecule can desorb instead, so this doesn't rank gases by how readily they react.", "rates": [{"celsius": 100, "log10_per_second": {"r²SCAN+rVV10": 1.8, "HSE06-D3(BJ)": 1.5, "rev-vdW-DF2": 1.3, "RPBE": null}, "spread_in_decades": 0.5}, {"celsius": 200, "log10_per_second": {"r²SCAN+rVV10": 4.1, "HSE06-D3(BJ)": 3.8, "rev-vdW-DF2": 3.7, "RPBE": null}, "spread_in_decades": 0.4}, {"celsius": 300, "log10_per_second": {"r²SCAN+rVV10": 5.5, "HSE06-D3(BJ)": 5.3, "rev-vdW-DF2": 5.2, "RPBE": null}, "spread_in_decades": 0.3}, {"celsius": 400, "log10_per_second": {"r²SCAN+rVV10": 6.6, "HSE06-D3(BJ)": 6.4, "rev-vdW-DF2": 6.3, "RPBE": null}, "spread_in_decades": 0.3}]}]}, "notes": ["DFT's first path began with a bond already parted or formed, and the way there raised its top to +0.04 eV from the reactants apart in r²SCAN+rVV10. It then tried the proposed paths that start whole and whose saddles lay below that. This record gives the second path. The first's last energy is -1.78 eV.", "HSE06-D3(BJ)'s exact exchange is on VASP's coarser grid (PRECFOCK = Fast). "], "states": {"about": "All of these are r²SCAN+rVV10's, unless a key names another method. An atom's number is its place in the cell, and a bonded neighbour is any atom within about 1.3 times the sum of the covalent radii, which at a saddle can be a mere contact. Energies count from the surface before the step, with any arriving gas far away. An imaginary wavenumber is from DFT's curvature along a direction that the optimiser's model gave, so its size is roughly a lower limit. Stiff vibrations are the harmonic ones above 1300 cm⁻¹, of the atoms around the reacting bonds alone. A slab's gap and edges are those of the whole thin slab at its k-points, surface states and underside included, so they aren't the material's own. Where a molecule has no bound empty level, its LUMO is a state of its box. The dipole is the whole cell's, and is positive where its positive end is on top. Bader's charges are from VASP's smooth valence density, in basins that critic2 found, and in tests lay up to 0.23 e from those of our DFT code (about 6% of Si's, and 10% of H's). ", "in_order": [{"state": "the surface before the step", "is": "a minimum", "lengths_Å": {"N103–H105": 1.01}, "stiff_vibrations_per_cm": [1570, 3453, 3553], "bonded_neighbours_Å": {"N103": "H105 1.01, H104 1.02, Al87 1.83", "H105": "N103 1.01"}, "bader_charges_e": {"N103": -1.63, "H105": 0.4}, "gap_eV": {"r²SCAN+rVV10": 4.14, "HSE06-D3(BJ)": 4.89}, "band_edges_from_the_vacuum_eV": {"r²SCAN+rVV10": {"highest_filled": -5.28, "lowest_empty": -1.14}, "HSE06-D3(BJ)": {"highest_filled": -5.95, "lowest_empty": -1.06}}, "dipole_e_Å": 0.0}, {"state": "the arriving gas", "is": "a molecule of AlC₃H₁₂N", "lengths_Å": {"Al145–H147": 1.6}, "stiff_vibrations_per_cm": [1839, 1841, 1860], "bonded_neighbours_Å": {"Al145": "H146 1.60, H147 1.60, H148 1.60, N150 2.04", "H147": "Al145 1.60"}, "bader_charges_e": {"Al145": 2.22, "H147": -0.74}, "homo_lumo_gap_eV": {"r²SCAN+rVV10": 6.02, "HSE06-D3(BJ)": 6.27}}, {"state": "the adsorbed complex", "is": "a minimum off the path, the lowest that was found with the gas whole, which may lie at another site", "energy_eV": -0.99, "lengths_Å": {"Al145–H147": 1.63, "Al145–N97": 2.1, "Al145–H98": 2.48}, "stiff_vibrations_per_cm": [1581, 1745, 1751, 1774, 3448, 3530], "bonded_neighbours_Å": {"N97": "H98 1.02, H99 1.02, Al85 1.89, Al145 2.10", "H98": "N97 1.02", "Al145": "H148 1.62, H146 1.62, H147 1.63, N97 2.10, N150 2.21", "H147": "Al145 1.63"}, "bader_charges_e": {"N97": -1.72, "H98": 0.45, "Al145": 2.28, "H147": -0.72, "sum over the atoms from the gas": 0.07}, "gap_eV": {"r²SCAN+rVV10": 4.05, "HSE06-D3(BJ)": 4.8}, "dipole_e_Å": 0.04, "other_bonds_since_the_reactants": "N97–Al145 formed"}, {"state": "the path's start", "is": "a minimum", "energy_eV": -0.41, "lengths_Å": {"H105–H147": 1.99, "Al145–N103": 2.23, "N103–H105": 1.02, "Al145–H147": 1.68}, "other_bonds_since_the_reactants": "N97–Al145 formed"}, {"state": "the saddle", "is": "a saddle", "energy_eV": -0.09, "lengths_Å": {"H105–H147": 1.42, "Al145–N103": 2.0, "N103–H105": 1.09, "Al145–H147": 2.28}, "angles_deg": {"N103–H105–H147": 145, "Al145–H147–H105": 64, "H105–N103–Al145": 80, "H147–Al145–N103": 68}, "imaginary_wavenumber_per_cm": 449, "stiff_vibrations_per_cm": [1494, 1571, 1740, 2367, 3387], "bonded_neighbours_Å": {"N103": "H104 1.02, H105 1.09, Al87 1.85, Al145 2.00", "H105": "N103 1.09", "Al145": "H148 1.62, H146 1.68, N103 2.00, N97 2.08, N150 2.22", "H147": "none"}, "bader_charges_e": {"N103": -1.81, "H105": 0.43, "Al145": 2.33, "H147": -0.66}, "gap_eV": {"r²SCAN+rVV10": 2.63, "HSE06-D3(BJ)": 3.08}, "dipole_e_Å": -0.35, "other_bonds_since_the_reactants": "N97–Al145 formed"}, {"state": "the path's end", "is": "a minimum", "energy_eV": -1.31, "lengths_Å": {"H105–H147": 0.75, "Al145–N103": 1.84, "N103–H105": 2.72, "Al145–H147": 4.46}, "stiff_vibrations_per_cm": [1633, 1718, 3471, 4227], "bonded_neighbours_Å": {"N103": "H104 1.02, Al87 1.80, Al145 1.84", "H105": "H147 0.75", "Al145": "H148 1.63, H146 1.65, N103 1.84, N97 2.13, N150 2.27", "H147": "H105 0.75"}, "bader_charges_e": {"N103": -1.97, "H105": 0.01, "Al145": 2.33, "H147": -0.02}, "gap_eV": {"r²SCAN+rVV10": 3.66, "HSE06-D3(BJ)": 4.32}, "dipole_e_Å": -0.09, "other_bonds_since_the_reactants": "N97–Al145 formed"}, {"state": "the surface after the step", "is": "a minimum", "lengths_Å": {"Al145–N103": 1.83}, "stiff_vibrations_per_cm": [1632, 1719, 3483], "bonded_neighbours_Å": {"N103": "H104 1.02, Al87 1.80, Al145 1.83", "Al145": "H148 1.63, H146 1.66, N103 1.83, N97 2.12, N150 2.27"}, "bader_charges_e": {"N103": -1.97, "Al145": 2.33}, "gap_eV": {"r²SCAN+rVV10": 3.62, "HSE06-D3(BJ)": 4.26}, "band_edges_from_the_vacuum_eV": {"r²SCAN+rVV10": {"highest_filled": -4.88, "lowest_empty": -1.26}, "HSE06-D3(BJ)": {"highest_filled": -5.43, "lowest_empty": -1.17}}, "dipole_e_Å": -0.09, "other_bonds_since_the_reactants": "N97–Al145 formed"}, {"state": "the leaving gas", "is": "a molecule of H₂", "lengths_Å": {"H105–H147": 0.74}, "stiff_vibrations_per_cm": [4382], "bonded_neighbours_Å": {"H105": "H147 0.74", "H147": "H105 0.74"}, "bader_charges_e": {"H105": 0.0, "H147": 0.0}, "homo_lumo_gap_eV": {"r²SCAN+rVV10": 10.85, "HSE06-D3(BJ)": 11.46}}]}, "structures": {"about": "Positions in Å of the reacting groups and the atoms that hold them, with the vacuum along +z. The slab is periodic in its plane, so two bonded atoms may be printed a cell apart. The minima and saddles are r²SCAN+rVV10's.", "the path's start": "Al87 0.61 8.75 17.52; N97 -1.87 6.94 19.32; N103 0.89 8.37 19.32; H104 1.89 8.30 19.49; H105 0.56 9.11 19.94; Al145 -0.20 6.94 20.63; H146 0.64 5.75 19.74; H147 -0.69 8.40 21.30; H148 -1.07 5.89 21.59; C149 1.14 7.66 23.27; N150 1.45 6.77 22.13; C151 2.79 7.08 21.62; C152 1.44 5.38 22.62; H153 1.17 8.70 22.93; H154 0.14 7.44 23.62; H155 1.87 7.51 24.08; H156 2.86 8.13 21.35; H157 3.56 6.87 22.38; H158 3.00 6.47 20.74; H159 2.24 5.22 23.35; H160 0.47 5.16 23.06; H161 1.58 4.70 21.77", "the saddle": "Al87 0.61 8.74 17.49; N97 -1.85 7.01 19.32; N103 0.87 8.34 19.28; H104 1.86 8.46 19.52; H105 0.29 9.07 19.85; Al145 -0.14 7.12 20.49; H146 0.46 5.66 19.93; H147 -0.85 9.28 20.66; H148 -1.07 6.83 21.79; C149 1.36 8.39 22.79; N150 1.52 7.18 21.97; C151 2.89 7.11 21.44; C152 1.31 6.00 22.82; H153 1.53 9.28 22.17; H154 0.34 8.43 23.17; H155 2.08 8.39 23.63; H156 3.14 8.02 20.88; H157 3.61 7.00 22.26; H158 2.99 6.25 20.77; H159 2.05 5.98 23.63; H160 0.30 6.02 23.24; H161 1.41 5.09 22.22", "the path's end": "Al87 0.61 8.73 17.56; N97 -1.84 6.96 19.33; N103 0.83 8.24 19.28; H104 1.75 8.53 19.60; H105 0.80 10.72 20.39; Al145 -0.03 7.10 20.43; H146 0.30 5.49 20.21; H147 1.00 11.44 20.50; H148 -0.92 7.54 21.72; C149 1.62 8.46 22.63; N150 1.66 7.15 21.96; C151 3.01 6.94 21.42; C152 1.35 6.10 22.93; H153 1.85 9.24 21.91; H154 0.61 8.63 23.02; H155 2.35 8.50 23.46; H156 3.27 7.74 20.73; H157 3.75 6.91 22.23; H158 3.05 5.99 20.88; H159 2.06 6.12 23.77; H160 0.33 6.25 23.30; H161 1.40 5.13 22.43"}, "notes_on_the_results": {"doubts": ["The path's start lies 0.58 eV above the adsorbed complex. No path up to it was converged, so a higher saddle may lie there. Or a much easier way may start from that complex."]}, "run_times": ["search for the step's paths with the learned potential PET-MAD and D3(BJ) (161 atoms): 6,840 s on 16 vCPUs (Intel Xeon).", "first guesses at the step's saddles with the learned potential PET-MAD and D3(BJ) (161 atoms): 521 s on 16 vCPUs (AMD EPYC).", "searches for saddles and their ends with a learned potential, and not DFT, 3 runs (161 atoms): 45 to 398 s each on one shared H100.", "turning groups about their bonds, with no energies: 6 s on 4 vCPUs (AMD EPYC).", "relaxations with a learned potential, and not DFT, 2 runs (159 to 161 atoms): 49 to 72 s each on one shared H100.", "checks of the proposed structures with the learned potential PET-MAD and D3(BJ), 2 runs (161 atoms): 54 to 273 s each on 8 vCPUs (AMD EPYC).", "r²SCAN+rVV10 relaxation in VASP, with the learned potential PET-MAD choosing the steps, 12 runs (144 to 161 atoms): 274 to 1,065 s each on 32 vCPUs (AMD EPYC, Intel Xeon).", "r²SCAN+rVV10 single point in VASP, after a rough start in RPBE, 21 runs (144 to 161 atoms): 195 to 406 s each on 32 vCPUs (AMD EPYC, Intel Xeon).", "r²SCAN+rVV10 relaxation of a molecule in VASP, with the learned potential PET-MAD choosing the steps, 3 runs (2 to 17 atoms): 51 to 1,296 s each on 8 vCPUs (AMD EPYC, Intel Xeon).", "r²SCAN+rVV10 single point of a molecule in VASP, after a rough start in RPBE, 3 runs (2 to 17 atoms): 64 to 135 s each on 8 vCPUs (AMD EPYC, Intel Xeon).", "r²SCAN+rVV10 search for saddles and their ends in VASP, with the learned potential PET-MAD choosing the steps, 4 runs (161 atoms): 3,317 to 16,558 s each on 32 vCPUs (AMD EPYC, Intel Xeon).", "search for the lowest product with the learned potential PET-MAD and D3(BJ) (161 atoms): 861 s on 16 vCPUs (AMD EPYC).", "relaxations with the learned potential PET-MAD and D3(BJ) (159 atoms): 298 s on 16 vCPUs (AMD EPYC).", "rev-vdW-DF2 single point in VASP, after a rough start in RPBE, 10 runs (144 to 161 atoms): 172 to 361 s each on 16 vCPUs (AMD EPYC, Intel Xeon).", "RPBE single point in VASP, after a rough start in RPBE, 10 runs (144 to 161 atoms): 150 to 219 s each on 16 vCPUs (AMD EPYC, Intel Xeon).", "HSE06-D3(BJ) single point in VASP, after a rough start in RPBE, 10 runs (144 to 161 atoms): 402 to 1,153 s each on 32 vCPUs (AMD EPYC, Intel Xeon).", "rev-vdW-DF2 single point of a molecule in VASP, after a rough start in RPBE, 3 runs (2 to 17 atoms): 38 to 84 s each on 8 vCPUs (AMD EPYC).", "RPBE single point of a molecule in VASP, after a rough start in RPBE, 3 runs (2 to 17 atoms): 19 to 48 s each on 8 vCPUs (AMD EPYC).", "HSE06-D3(BJ) single point of a molecule in VASP, after a rough start in RPBE, 3 runs (2 to 17 atoms): 29 to 74 s each on 8 vCPUs (AMD EPYC).", "r²SCAN+rVV10 force constants by finite differences in VASP, 11 runs (144 to 161 atoms): 2,109 to 7,443 s each on 32 vCPUs (AMD EPYC).", "r²SCAN+rVV10 force constants by finite differences in VASP, 3 runs (2 to 17 atoms): 268 to 1,356 s each on 8 vCPUs (AMD EPYC)."]}